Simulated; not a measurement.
{"material": "amorphous SiO₂/largely crystalline HfO₂ with an oxide layer of 50% Yb and 50% Zr, at 3.6×10¹⁴ cations/cm²", "family": "thinner and thicker dipole layers between amorphous silica and largely crystalline hafnia", "design": {"dopant": "Zr", "codopant": "Yb", "share": 50, "cations": 4}, "added_cations_1e14_per_cm2": {"Yb": 1.81, "Zr": 1.81}, "method": "Learned potentials made this structure. NEP89 quenched the two films, and PET-MAD relaxed them, and then, with every mass set to 25 u, melted the middle of the stack at 5000 K, held it at 3200 K for 4.5 ps, cooled it to 1400 K in 9 ps and then to 100 K, and relaxed it. r²SCAN in VASP at 420 eV (PAW, Γ point, dipole correction) then relaxed it for up to 12 steps, towards 0.12 eV/Å. Atoms tagged 0 stayed where the potentials put them, and those tagged 2 moved as one body. A threshold shift is the vacuum step of a blank, which is the same stack with a layer of HfO₂, less this stack's. The learned potential is poor for open 4f shells, so it melted Lu in place of Yb, and only the DFT relaxation tells the two apart. There Yb is trivalent, with its 4f electrons held in the core, so their levels are left out of the gap. Our DFT code has no PAW file of Eu, Gd or Yb with 4f in the core, so VASP calculated these cells. The undoped ones are our DFT code's. The blank's layer has as many cations as this one. What HSE06 adds to the blank is taken from a blank with eight. No cell was tested for whether bonds still join the silica to the hafnia.", "check_against_measurements": "At this dose the method failed its check. With La, Al and Y, mean shifts from the blank were 0.165 V off, where predicting no shift gives 0.166, though the three came out in the measured order. From the stack with no layer, which wasn't the check's zero, they were 0.05 V off. The measured values were interpolated or scaled from other doses, and the other elements and quantities are unchecked at this one. No measured shift was compared for Yb. No measured shift was compared for Zr.", "limits": "There is no silicon channel, gate metal or fixed charge, and the layer was put at the interface by hand. The potentials have no explicit long-range electrostatics. PET-MAD's energies favour large dipoles more than r²SCAN's do, so it probably exaggerates differences between layers. The slab's free faces can set its gap. The melt's height is fixed by an assumed volume for each oxide, which the added thickness mostly repeats.", "note": "This is one small glass. Its step scatters from glass to glass by 0.6 to 1.2 V, depending on the layer, so only the mean of many is a prediction. A state's shares are of its weight inside VASP's PAW spheres, and another division would give other shares.", "zero_of_the_shifts": "The blank only adds HfO₂ to HfO₂, which should shift nothing, yet its vacuum step lies 0.21 ± 0.05 V from that of the stack with no layer, for an unknown cause. So the zero of these shifts is unsure by about that much, and those from the blank were mostly more negative than the measured ones. This layer's mean shift is negative from the blank and positive from the stack with no layer, so the calculation doesn't show which way it moves a threshold.", "threshold_shift_of_all_cells_V": {"mean": -0.121, "standard_error": 0.069, "cells": 128, "mean_from_the_stack_with_no_layer": 0.092}, "r2SCAN": {"vacuum_step_hafnia_less_silica_eV": -1.111, "slab_gap_eV": 4.158, "highest_filled_state_shares": {"O": 0.96, "Si": 0.0, "Hf": 0.02, "Zr": 0.01, "Yb": 0.0}, "lowest_empty_state_shares": {"O": 0.13, "Si": 0.0, "Hf": 0.82, "Zr": 0.04, "Yb": 0.0}, "threshold_shift_V": 0.452, "largest_force_left_eV_per_angstrom": 0.362, "dopants": {"Yb": {"effective_coordination_number": 5.19, "oxygen_bond_angstrom": 2.187, "share_of_its_oxygens_on_Si": 0.18, "share_of_its_oxygens_on_Hf": 0.82}, "Zr": {"effective_coordination_number": 4.88, "oxygen_bond_angstrom": 2.067, "share_of_its_oxygens_on_Si": 0.27, "share_of_its_oxygens_on_Hf": 0.82}}, "Si_O_Si_bridges": 43, "oxygens_on_one_Si": 10, "O_O_bonds": 0}, "structure_from_the_learned_potentials": {"cell_angstrom": [10.5, 10.5, 28.0], "elements": "O O Si O O Si O O O O Si Si O Si O O Si Si Si O Si O O O Si Si O O O O Si Si O O O O Si O O O O O Si O Si Si O Si O O O O Si O O O O O O O O Si O Si Si Si O O Si O O O O O Hf O O O O O O Hf Hf Hf Hf O Hf Hf O O O O O O O Hf O Hf O O O O O O Hf O Hf Hf O O Hf O Hf O O O O O Hf Hf Hf O O Hf O O O Hf O O O Hf Hf O O Hf O O O O Hf Hf O O O Zr O O Yb O O O Yb O Zr", "tags": "10011100110111100111001010010100011010000001010000110001011001111111010121122121211112211111222221211221122211222122111111112222111221221211222211111111111", "positions_angstrom": [[8.465, 3.226, 12.68], [4.109, 6.675, 7.483], [1.584, 4.051, 8.006], [8.885, 10.25, 12.159], [6.881, 4.562, 11.173], [1.55, 4.55, 11.202], [2.352, 7.379, 5.729], [8.678, 5.124, 7.623], [4.138, 1.539, 10.44], [8.891, 3.696, 9.757], [1.629, 8.667, 6.45], [8.44, 6.907, 15.705], [0.68, 8.542, 12.486], [1.386, 9.175, 9.501], [5.8, 9.217, 15.411], [1.655, 8.47, 8.076], [7.398, 9.168, 8.539], [4.666, 8.212, 11.3], [7.61, 0.292, 11.274], [2.547, 3.35, 11.877], [3.836, 0.393, 6.308], [2.869, 3.189, 7.538], [1.83, 6.009, 11.862], [0.127, 3.354, 7.842], [1.903, 7.624, 11.879], [7.943, 5.652, 6.259], [7.91, 9.407, 5.439], [0.021, 9.652, 10.256], [6.96, 10.434, 7.619], [1.996, 7.946, 10.317], [5.672, 6.67, 7.902], [6.789, 10.482, 5.998], [5.194, 10.15, 5.758], [2.205, 0.056, 9.596], [5.897, 8.401, 12.305], [5.534, 3.272, 6.664], [10.467, 9.947, 11.898], [0.074, 8.82, 5.962], [6.182, 8.06, 8.598], [6.534, 6.389, 6.571], [7.602, 4.289, 5.386], [2.514, 9.981, 6.056], [3.943, 3.288, 6.308], [4.471, 9.421, 10.185], [9.007, 8.393, 6.165], [5.52, 1.143, 13.393], [3.984, 0.674, 7.913], [2.973, 6.073, 6.477], [8.116, 2.613, 7.289], [3.692, 1.853, 5.554], [0.224, 4.001, 11.893], [1.699, 4.432, 9.608], [9.042, 3.619, 8.137], [3.614, 4.779, 5.654], [7.008, 1.477, 5.354], [4.459, 4.127, 10.557], [8.846, 6.849, 5.612], [1.927, 4.892, 14.338], [6.413, 0.932, 17.62], [8.65, 8.45, 7.763], [5.913, 5.393, 8.87], [3.792, 0.268, 9.496], [7.667, 1.797, 10.673], [8.038, 3.344, 11.127], [4.024, 2.833, 11.376], [5.612, 5.235, 10.426], [9.614, 5.884, 15.313], [6.287, 0.388, 12.191], [7.038, 2.917, 6.123], [7.552, 9.73, 10.033], [1.665, 5.462, 7.228], [4.843, 2.637, 12.788], [0.383, 5.889, 22.64], [9.35, 0.502, 16.975], [2.66, 0.433, 15.03], [8.023, 7.63, 20.631], [5.303, 0.635, 20.826], [0.771, 4.253, 17.196], [8.067, 2.378, 22.586], [1.3, 0.95, 16.619], [0.378, 2.389, 22.645], [5.363, 9.761, 17.24], [2.971, 7.748, 18.415], [0.332, 9.519, 16.797], [3.836, 4.212, 14.596], [0.376, 9.392, 22.646], [6.775, 4.13, 22.213], [8.29, 7.71, 18.502], [4.045, 9.498, 18.962], [10.113, 2.629, 14.959], [9.388, 9.316, 18.981], [5.813, 4.265, 15.392], [8.023, 4.128, 20.628], [8.067, 9.375, 22.592], [5.302, 4.135, 20.823], [1.525, 7.64, 22.217], [0.052, 0.637, 20.829], [2.59, 0.779, 18.482], [2.773, 7.646, 20.63], [3.7, 5.89, 18.91], [6.882, 9.071, 18.441], [8.023, 0.627, 20.633], [5.302, 7.638, 20.825], [4.214, 0.275, 13.783], [0.999, 5.657, 15.88], [0.05, 7.64, 20.83], [4.187, 2.385, 21.112], [6.774, 7.63, 22.216], [6.129, 4.629, 18.347], [7.421, 6.439, 16.941], [1.523, 0.64, 22.22], [8.072, 5.874, 22.586], [9.438, 2.384, 21.115], [2.486, 2.372, 14.446], [5.626, 2.383, 22.64], [2.818, 9.391, 22.591], [3.463, 4.546, 16.533], [8.965, 2.372, 18.932], [8.009, 4.246, 18.477], [5.671, 7.778, 14.141], [10.329, 2.392, 17.081], [8.52, 3.504, 16.734], [6.512, 1.61, 14.53], [8.037, 0.474, 18.507], [2.774, 4.138, 20.627], [2.824, 5.89, 22.581], [2.821, 2.393, 22.589], [9.44, 5.884, 21.114], [1.576, 7.164, 17.044], [9.112, 5.872, 18.981], [4.486, 6.204, 14.514], [9.436, 9.387, 21.118], [6.772, 0.63, 22.218], [3.723, 0.378, 16.718], [5.63, 5.883, 22.637], [4.19, 5.886, 21.109], [1.2, 2.238, 18.698], [0.052, 4.134, 20.829], [9.192, 8.13, 16.559], [1.574, 9.42, 18.346], [1.528, 4.137, 22.215], [4.186, 9.387, 21.116], [5.625, 9.383, 22.644], [2.773, 0.644, 20.634], [4.923, 6.669, 10.794], [0.698, 2.666, 13.333], [3.851, 2.31, 18.97], [3.384, 8.127, 12.376], [2.582, 3.957, 18.509], [7.515, 7.163, 14.434], [1.394, 9.389, 15.156], [0.729, 0.749, 12.549], [7.738, 3.24, 14.723], [4.573, 7.63, 17.168], [5.215, 5.619, 16.934]]}, "structure_after_r2SCAN": {"cell_angstrom": [10.5, 10.5, 28.0], "elements": "O O Si O O Si O O O O Si Si O Si O O Si Si Si O Si O O O Si Si O O O O Si Si O O O O Si O O O O O Si O Si Si O Si O O O O Si O O O O O O O O Si O Si Si Si O O Si O O O O O Hf O O O O O O Hf Hf Hf Hf O Hf Hf O O O O O O O Hf O Hf O O O O O O Hf O Hf Hf O O Hf O Hf O O O O O Hf Hf Hf O O Hf O O O Hf O O O Hf Hf O O Hf O O O O Hf Hf O O O Zr O O Yb O O O Yb O Zr", "tags": "10011100110111100111001010010100011010000001010000110001011001111111010121122121211112211111222221211221122211222122111111112222111221221211222211111111111", "positions_angstrom": [[8.465, 3.22, 12.669], [4.109, 6.675, 7.483], [1.584, 4.051, 8.006], [8.863, 10.251, 12.19], [6.868, 4.578, 11.197], [1.538, 4.261, 11.201], [2.352, 7.379, 5.729], [8.678, 5.124, 7.623], [4.067, 1.279, 10.491], [8.82, 3.662, 9.744], [1.629, 8.667, 6.45], [8.075, 6.135, 15.494], [0.361, 8.167, 12.412], [1.3, 9.056, 9.526], [5.439, 8.305, 15.257], [1.655, 8.47, 8.076], [7.398, 9.168, 8.539], [4.432, 7.976, 11.234], [7.583, 0.232, 11.267], [2.777, 3.366, 11.95], [3.836, 0.393, 6.308], [2.869, 3.189, 7.538], [1.508, 5.73, 11.894], [0.127, 3.354, 7.842], [1.645, 7.331, 11.834], [7.943, 5.652, 6.259], [7.91, 9.407, 5.439], [-0.039, 9.571, 10.298], [6.96, 10.434, 7.619], [1.761, 7.711, 10.277], [5.672, 6.67, 7.902], [6.789, 10.482, 5.998], [5.194, 10.15, 5.758], [2.131, -0.064, 9.597], [5.678, 8.094, 12.234], [5.534, 3.272, 6.664], [10.379, 9.69, 11.95], [0.074, 8.82, 5.962], [6.182, 8.06, 8.598], [6.534, 6.389, 6.571], [7.602, 4.289, 5.386], [2.514, 9.981, 6.056], [3.943, 3.288, 6.308], [4.294, 9.175, 10.103], [9.007, 8.393, 6.165], [5.451, 0.729, 13.333], [3.984, 0.674, 7.913], [2.973, 6.073, 6.477], [8.116, 2.613, 7.289], [3.692, 1.853, 5.554], [0.327, 3.329, 11.641], [1.783, 4.326, 9.614], [9.042, 3.619, 8.137], [3.614, 4.779, 5.654], [7.008, 1.477, 5.354], [4.672, 3.744, 10.377], [8.846, 6.849, 5.612], [1.449, 4.096, 14.188], [6.115, 0.011, 17.384], [8.65, 8.45, 7.763], [5.913, 5.393, 8.87], [3.719, 0.102, 9.454], [7.572, 1.772, 10.751], [7.998, 3.327, 11.134], [4.113, 2.614, 11.343], [5.557, 5.088, 10.385], [9.147, 4.948, 15.219], [6.183, 0.098, 12.038], [7.038, 2.917, 6.123], [7.629, 9.708, 10.012], [1.665, 5.462, 7.228], [4.808, 2.286, 12.802], [-0.009, 4.944, 22.422], [9.098, -0.382, 16.793], [2.423, -0.254, 14.735], [7.632, 6.685, 20.413], [4.911, -0.31, 20.608], [0.445, 3.406, 17.128], [7.676, 1.434, 22.368], [0.996, 0.143, 16.27], [-0.014, 1.444, 22.427], [5.005, 8.887, 17.065], [2.576, 6.871, 18.215], [0.1, 8.662, 16.451], [3.583, 3.623, 14.32], [-0.016, 8.447, 22.429], [6.384, 3.185, 21.995], [7.949, 6.826, 18.301], [3.671, 8.589, 18.762], [9.894, 2.066, 14.85], [9.029, 8.398, 18.799], [5.488, 3.729, 15.216], [7.632, 3.183, 20.41], [7.676, 8.43, 22.374], [4.911, 3.19, 20.605], [1.134, 6.695, 22.0], [-0.339, -0.308, 20.611], [2.268, -0.119, 18.247], [2.382, 6.701, 20.413], [3.354, 5.0, 18.713], [6.537, 8.168, 18.237], [7.632, -0.318, 20.415], [4.911, 6.693, 20.607], [4.16, -0.144, 13.723], [0.561, 4.774, 15.787], [-0.341, 6.695, 20.613], [3.796, 1.441, 20.894], [6.382, 6.686, 21.998], [5.83, 3.785, 18.203], [7.015, 5.734, 16.71], [1.132, -0.305, 22.003], [7.681, 4.929, 22.368], [9.047, 1.439, 20.897], [2.382, 1.764, 14.344], [5.235, 1.438, 22.422], [2.427, 8.446, 22.373], [3.115, 3.893, 16.289], [8.633, 1.427, 18.751], [7.675, 3.302, 18.341], [5.408, 7.034, 13.847], [10.019, 1.499, 16.899], [8.228, 2.63, 16.616], [6.543, 1.149, 14.391], [7.73, -0.456, 18.282], [2.382, 3.193, 20.409], [2.432, 4.945, 22.363], [2.429, 1.448, 22.371], [9.049, 4.939, 20.896], [1.165, 6.322, 16.842], [8.728, 4.956, 18.764], [4.094, 5.525, 13.931], [9.045, 8.442, 20.9], [6.38, -0.315, 22.0], [3.4, -0.484, 16.504], [5.238, 4.939, 22.419], [3.799, 4.942, 20.891], [0.889, 1.312, 18.455], [-0.339, 3.19, 20.611], [8.908, 7.305, 16.311], [1.234, 8.567, 18.062], [1.136, 3.192, 21.998], [3.794, 8.442, 20.898], [5.234, 8.438, 22.426], [2.382, -0.301, 20.416], [4.633, 6.39, 10.768], [0.629, 2.292, 13.364], [3.527, 1.388, 18.764], [3.131, 7.886, 12.307], [2.298, 3.054, 18.269], [7.242, 6.378, 14.158], [1.314, 8.552, 14.933], [0.86, 0.219, 12.78], [7.608, 2.889, 14.61], [4.156, 6.784, 16.992], [4.885, 4.832, 16.866]]}, "run_times": ["melt and quench of 2 cells with the learned potential PET-MAD, 64 runs (155 atoms): 2,494 to 3,785 s each on 4 vCPUs (AMD EPYC, Intel Xeon).", "r²SCAN relaxation in VASP, 128 runs (155 atoms): 905 to 5,719 s each on 16 vCPUs (AMD EPYC, Intel Xeon).", "HSE06 single point in VASP, 4 runs (155 atoms): 1,157 to 1,692 s each on 16 vCPUs (AMD EPYC, Intel Xeon)."]}